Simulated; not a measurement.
{"formula": "BiAl2Se4", "space_group": "P4/nnc", "property": "point defect", "of": {"defect": "interstitial H"}, "method": {"name": "DD-RSH-CAM supercell at one k-point, with the atoms held where r²SCAN+rVV10 left them after a search in PBEsol, and corrected for its size", "program": "VASP 6.6.1, with our DFT code for the band gap and the permittivities, and pydefect 0.10.1 for the correction", "known_error": "Hydrogen's levels were 0.13 eV from measured ones on average in eight semiconductors, though in wide gaps it came out deep where a shallow state is also seen."}, "notes": ["Charges from +1 to −1 were calculated, in a supercell of 56 atoms whose images lie 11.0 Å apart. There, at one mean-value k-point, away from Γ, VASP relaxed eleven defect structures with PBEsol, and then, with r²SCAN+rVV10, the best at each charge that the defect held. A relaxation stops, often at its first step in the second functional, once it is predicted to gain under 4 meV more in the first or 8 meV in the second, and that gain is counted. One that runs out of steps may have up to 50 meV left. The size correction (after Kumagai and Oba) uses a static permittivity of 8.7 to 17.3 by axis.", "Only its likeliest places were calculated, so a lower one may have been missed. Only the nearest neighbours are listed, so longer bonds may be left out.", "The remaining notes are on the crystal's structure and ground state.", "Without spin–orbit coupling, the gap in r²SCAN+rVV10 of a compound of Pb, Bi or Po can be far wider than the real one, as it is in PbTe and Bi₂Te₃.", "With spin–orbit coupling a gap in r²SCAN+rVV10 is usually too narrow, so it needn't be nearer the real one than the gap without."], "caution": "The crystal's structure or ground state is in some doubt; see the notes after the results.", "structure": {"origin_choice": 2, "cell": {"a": 7.793, "c": 12.445}, "sites": [["Bi", "4e", 0.25, 0.25, 0.1235], ["Al", "4c", 0.25, 0.75, 0.75], ["Al", "4d", 0.25, 0.75, 0], ["Se", "16k", 0.0785, 0.5893, 0.1253]], "relaxed_in": "r²SCAN+rVV10", "starting_structure": "a calculated one from the Materials Project"}, "values": {"host_band_gap_eV": 3.3, "stable_charges": [1, -1], "further_charges_may_be_stable": true, "transition_levels": [{"charges": "+1/-1", "above_valence_band_eV": 2.26, "below_conduction_band_eV": 1.04}]}, "ground_state": {"method": "r²SCAN+rVV10", "program": "our DFT code", "energy_above_hull_meV_per_atom": 0, "magnetic_order": "none"}, "notes_on_the_results": {"notes": ["VASP then ran DD-RSH-CAM on three of the defect's structures and on the perfect cell, with the atoms held. Those are the states that were stable in r²SCAN or might become so, and the hybrid hasn't tested any other charge. The valence-band top is the perfect cell's highest level, moved by r²SCAN's step from its k-point to the true top, and the gap of 3.3 eV is DD-RSH-CAM's by our DFT code. These values leave out spin–orbit coupling, which narrows the ground state's gap by 0.87 eV. DD-RSH-CAM's share of exact exchange falls from 100% at short range to 14% at long range, which is the inverse of the crystal's electronic permittivity, and is half way between at 0.4 Å.", "As the Fermi level rises through the gap, the defect's charge goes from +1 to −1. (+1/−1) lies 2.26 eV above the valence-band top and 1.04 eV below the conduction-band bottom. It takes more than one electron at once, but there the charge 0 lies 0.10 eV higher, so near that a negative U isn't shown.", "Counting from the valence-band top, the study from r²SCAN+rVV10's energies, in HSE06's gap of 3.0 eV, has (+1/−1) at 1.93 eV. That puts (+1/−1) 1.08 eV below HSE06's conduction-band bottom.", "At a charge of +1, it has 1 Se at 1.45 Å. At a charge of −1, it has 2 Al at 1.77 Å.", "The remaining notes are on the crystal's structure and ground state.", "The ground state's band edges weren't searched for again with spin–orbit coupling, so its gap with that may be too wide."]}, "run_times": {"this_property": ["Our DFT code, r²SCAN DFPT permittivity and Born charges with their ground state (28 atoms, 36 k-points, further k-points of its own for the field's response): 85 s on 4 vCPUs (AMD EPYC 9R45).", "Our DFT code, RPA@r²SCAN dielectric matrix at one q-point with its ground state (28 atoms, 1 k-point, 3,153 empty bands, 100 eV screening cutoff): 2.2 min on 16 vCPUs (AMD EPYC).", "Our DFT code, DD-RSH-CAM single point (28 atoms, 18 k-points): 2.9 min on 32 vCPUs (AMD EPYC).", "Our DFT code, DD-RSH-CAM's screened stand-in single point with band energies (28 atoms, 18 k-points, bands at 4 k-points): 4.1 min on 32 vCPUs (AMD EPYC).", "Our DFT code, r²SCAN single point (28 atoms, 18 k-points): 23 s on 4 vCPUs (AMD EPYC).", "Our DFT code, r²SCAN single point (28 atoms, 75 k-points): 14 s on 16 vCPUs (AMD EPYC).", "Our DFT code, r²SCAN single point with band energies, 6 runs (28 atoms, 18 k-points): from 11 s (bands at 8 k-points) to 19 s (bands at 30 k-points) on 16 vCPUs (AMD EPYC), summing to 1.7 min.", "Our DFT code, r²SCAN single point with band energies (28 atoms, 32 k-points, bands at 4 k-points): 33 s on 4 vCPUs (AMD EPYC).", "Our DFT code, HSE06 single point with band energies (28 atoms, 18 k-points, bands at 5 k-points): 3.6 min on 32 vCPUs (AMD EPYC).", "Our DFT code, r²SCAN DFPT Γ-point phonons, permittivity and Born charges with their ground state (28 atoms, 36 k-points, further k-points of its own for the field's response): 2.7 min on 16 vCPUs (AMD EPYC).", "pydefect, finite-size charge corrections, 13 runs: 2 to 4 s each on 4 vCPUs, summing to 37 s.", "Its runs, timed or not, include those on the perfect crystal, and the semilocal search for the defect's structures."]}}